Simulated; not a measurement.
{"formula": "Na2Tl2PdO6", "space_group": "C2/m", "property": "electric field gradients and quadrupole couplings", "method": {"name": "r²SCAN", "program": "dft", "known_error": "In our tests on 74 crystals, 83 quadrupole couplings of various elements lay typically 10% from the measured ones, and within 25% four times in five, though small ones can be far off."}, "notes": ["The gradients are for atoms at rest. Vzz is the tensor's principal value of largest size. A coupling is the size of eQVzz/h, for the isotope's tabulated quadrupole moment Q (Stone, IAEA, INDC(NDS)-0833, 2021). A site's number counts its element's sites in the structure's order.", "Spin–orbit coupling is left out, which can move the gradients at and beside Tl. In our tests it moved some heavy elements' by next to nothing, and Bi's in Bi₂Se₃ by over half.", "We haven't compared a gradient at Tl with measurement, so the known error doesn't cover it.", "The remaining notes are on the crystal's structure and ground state.", "In our tests on compounds of Rh, Ir, Pd, Pt or Au with oxygen or a halogen, the gap in r²SCAN was typically 30 to 50% narrower than HSE06's, which may itself be too wide."], "structure": {"cell": {"a": 5.751, "b": 9.724, "c": 5.753, "beta": 107.82}, "sites": [["Na", "4g", 0, 0.1584, 0], ["Tl", "4h", 0, 0.3361, 0.5], ["Pd", "2c", 0, 0, 0.5], ["O", "4i", 0.2282, 0, 0.2986], ["O", "8j", 0.2064, 0.1515, 0.7037]], "relaxed_in": "r²SCAN", "starting_structure": "a calculated one from the Alexandria database"}, "values": {"sites": {"Na": {"Vzz_1e21_V_per_m2": -1.29, "asymmetry": 0.19, "Vzz_axis": "towards a neighbouring O", "isotope": "23Na", "quadrupole_coupling_size_MHz": 3.24, "highest_NQR_line_MHz": 1.63}, "Tl": {"Vzz_1e21_V_per_m2": 19.6, "asymmetry": 0.19}, "Pd": {"Vzz_1e21_V_per_m2": null}, "O1": {"Vzz_1e21_V_per_m2": 7.57, "asymmetry": 0.32, "isotope": "17O", "quadrupole_coupling_size_MHz": 4.68, "highest_NQR_line_MHz": 1.38}, "O2": {"Vzz_1e21_V_per_m2": 8.54, "asymmetry": 0.5, "isotope": "17O", "quadrupole_coupling_size_MHz": 5.29, "highest_NQR_line_MHz": 1.52}}}, "ground_state": {"method": "r²SCAN", "program": "dft", "energy_above_hull_meV_per_atom": 37, "magnetic_order": "none"}, "notes_on_the_results": {"notes": ["In 10²¹ V/m², Vzz comes out as −2.44 (asymmetry 0.63) at Pd. That isn't given as a value, since it's what is left of large parts that cancel, on which our codes have disagreed."]}, "run_times": {"this_property": ["r²SCAN single point with electric field gradients (11 atoms, 256 k-points): 26 s on 4 vCPUs (Intel Xeon)."]}}